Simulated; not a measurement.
{"formula": "Ba3SnP3", "space_group": "P2_1/c", "property": "doping limits", "method": {"name": "r²SCAN+rVV10 supercells of the charged native defects, at one k-point, corrected for their size, and set against HSE06's band edges", "program": "VASP 6.6.1, with our DFT code for the band edges and the permittivity, and pydefect 0.10.1 for the correction", "known_error": "Where two crystals' limits differed by 0.75 eV or more, the one with the lower value had reached the higher measured carrier density in 26 of 26 p-type pairs, mostly against three oxides, and 36 of 47 n-type ones, and in wide gaps the limits can be too hopeful by 0.7 eV or more."}, "notes": ["The limits are from vacancies of Ba, Sn and P; the vacancy of a whole Sn₂ group; interstitial Ba, Sn and P; the antisites Ba on Sn, Ba on P, Sn on Ba, Sn on P, P on Ba and P on Sn. Net charges are in brackets, with any spin. The elements' usual charges are no guide here, so each is taken with its electrons paired at growing charges of both signs, up to one that is too great for it, and beyond 4 only as far as its ions' full charges lead. One that involves only Ba keeps its usual charge, though. Unpaired electrons are tried where one of those states has a level for them. A listed state needn't be the defect's stable one anywhere in the gap, and at a high charge may include carriers that the host traps beside it. A defect that rebuilds its bonds in a way that wasn't calculated may cost less, which would make a limit too hopeful. No group was calculated as an interstitial. The supercell has 56 atoms, and its images lie 9.5 Å apart. There, at one mean-value k-point, away from Γ, VASP relaxed 250 defect structures with PBEsol, and then, with r²SCAN+rVV10, each defect's best at each charge that it held. A relaxation stops, often at its first step in the second functional, once it is predicted to gain under 4 meV more in the first or 8 meV in the second, and that gain is counted. One that runs out of steps may have up to 50 meV left. The size correction (after Kumagai and Oba) uses a static permittivity of 21 to 28 by axis.", "A limit is the Fermi level at which the first of these native defects costs nothing, and says nothing of whether a dopant dissolves or is shallow."], "caution": "The crystal's structure or ground state is in some doubt; see the notes after the results.", "values": {"host_band_gap_eV": 1.38, "p_type_limit_above_valence_band_eV": -0.25, "n_type_limit_below_conduction_band_eV": null, "growth_for_these_limits": "the best for each doping"}, "structure": {"cell": {"a": 8.819, "b": 12.697, "c": 8.625, "beta": 114.23}, "sites": [["Ba", "4e", 0.0001, 0.1648, 0.0088], ["Ba", "4e", 0.2321, 0.5696, 0.2016], ["Ba", "4e", 0.4396, 0.2053, 0.821], ["Sn", "4e", 0.3354, 0.5062, 0.8616], ["P", "4e", 0.1664, 0.1322, 0.433], ["P", "4e", 0.2574, 0.6972, 0.8749], ["P", "4e", 0.3407, 0.0314, 0.0806]], "relaxed_in": "r²SCAN+rVV10", "starting_structure": "a calculated one from the Materials Project"}, "ground_state": {"method": "r²SCAN+rVV10", "program": "our DFT code", "energy_above_hull_meV_per_atom": 0, "magnetic_order": "none"}, "notes_on_the_results": {"notes": ["Aligned by the mean electrostatic potential, HSE06's valence-band top lies 0.21 eV below r²SCAN+rVV10's, and its conduction-band bottom 0.17 eV above r²SCAN+rVV10's, whose gap is 1.00 eV with the supercell's settings. These values leave out spin–orbit coupling, which hardly changes the ground state's gap. The chemical potentials are bounded by the crystal's competing phases, calculated in our DFT code with r²SCAN+rVV10 at 0 K. Any lower form of its own formula is ignored.", "p-type limit: −0.25 eV, counted from the valence-band top into the gap, and so inside the band. Only with the Fermi level there would the P vacancy (+) and P on Sn (+) cost nothing. By HSE06's edges that is too near the edge to tell whether p-type doping is hindered. This is in the growth that favours p-type doping most, with chemical potentials, counted from the elements at 0 K, of −1.75 eV for Ba, −0.21 eV for Sn and −0.78 eV for P, in equilibrium with solid BaSn₂ from the Materials Project.", "In that growth, with the Fermi level at the valence-band top, the formation energies, in the order in which the donors would pin it, are 0.25 eV for the P vacancy (+), 0.25 eV for P on Sn (+), 0.55 eV for interstitial Sn (2+), 1.31 eV for Sn on P (3+), 1.03 eV for Sn on P (2+, spin 1/2), 1.20 eV for interstitial Ba (2+), 1.84 eV for Ba on P (3+), 0.63 eV for interstitial P (+), 2.88 eV for interstitial Sn (4+), 0.85 eV for Sn on P (+), 1.74 eV for Sn on Ba (2+), 2.31 eV for Ba on P (2+, spin 1/2), 1.31 eV for interstitial Sn (+, spin 1/2), 1.91 eV for P on Ba (+), 2.35 eV for interstitial Ba (+, spin 1/2) and 3.35 eV for Ba on P (+). Where a defect costs more at a greater charge, by these energies it never takes that charge with the Fermi level in the gap. Around the P vacancy (+), its nearest Sn (at first 2.49 Å away) moves about 0.35 Å inwards.", "n-type limit: not settled, since the whole cell rearranged around P on Sn (7−), which might pin first. The structures that did settle put it at 0.16 eV or more, counted from the conduction-band bottom into the gap. With the Fermi level at that value, the Ba vacancy (2−) costs nothing. This is with chemical potentials, counted from the elements at 0 K, of −1.59 eV for Ba, −0.29 eV for Sn and −0.91 eV for P, in equilibrium with solid Ba₅P₄ from the Materials Project and solid BaSn₂ from the Materials Project.", "In that growth, with the Fermi level at the conduction-band bottom, the formation energies, in the order in which the acceptors would pin it, are −0.32 eV for the Ba vacancy (2−), −0.32 eV for the Sn vacancy (4−), 0.05 eV for the Ba vacancy (3−, spin 1/2), 0.18 eV for the Sn vacancy (3−, spin 1/2), 0.38 eV for P on Sn (5−), 0.41 eV for P on Ba (5−), 0.29 eV for P on Sn (3−), 0.78 eV for the Sn₂ vacancy (6−), 1.04 eV for the Sn₂ vacancy (8−), 0.84 eV for P on Ba (6−, spin 1/2), 0.46 eV for P on Ba (3−), 0.63 eV for Ba on Sn (4−), 0.68 eV for P on Ba (4−, spin 1/2), 0.98 eV for interstitial Sn (4−), 1.27 eV for the Sn₂ vacancy (5−, spin 1/2), 1.04 eV for Sn on Ba (4−), 0.86 eV for interstitial P (3−), 0.86 eV for Sn on Ba (3−, spin 1/2), 0.61 eV for P on Sn (2−, spin 1/2), 1.52 eV for Sn on Ba (5−, spin 1/2), 0.31 eV for Sn on P (−), 0.65 eV for Sn on Ba (2−), 0.84 eV for the Sn vacancy (2−), 1.30 eV for the P vacancy (3−), 0.45 eV for interstitial P (−), 1.81 eV for the Sn₂ vacancy (4−, spin 1), 0.95 eV for Ba on Sn (2−), 1.22 eV for P on Ba (2−, spin 1/2), 1.36 eV for interstitial Sn (2−), 0.75 eV for Ba on Sn (−, spin 1/2), 0.99 eV for the P vacancy (−), 1.05 eV for P on Sn (−), 1.22 eV for Sn on Ba (−, spin 1/2), 3.69 eV for Ba on P (3−), 2.58 eV for the Sn₂ vacancy (2−), 1.50 eV for P on Ba (−), 1.71 eV for interstitial Sn (−, spin 1/2), 3.43 eV for Ba on P (2−, spin 1/2), 1.76 eV for the Sn vacancy (−, spin 1/2) and 4.26 eV for Ba on P (−). Where a defect costs more at a greater charge, by these energies it never takes that charge with the Fermi level in the gap. For a lower form of Ba on P (−) and a lower form of Ba on P (3−) there is only a rough estimate from PBEsol, by which each would pin the Fermi level later. Around the Ba vacancy (2−), its 6 nearest P (at first 3.27 to 3.49 Å away) move by 0.1 to 0.4 Å outwards, its nearest Sn (at first 3.50 Å away) moves about 0.2 Å inwards, and its 2 nearest Ba (at first 3.88 to 3.98 Å away) move by 0.2 to 0.5 Å inwards.", "The Sn vacancy (2+), the Sn vacancy (+), the P vacancy (3+), the P vacancy (2+), the Sn₂ vacancy (2+), the Sn₂ vacancy (+), interstitial Sn (3+), interstitial P (3+), interstitial P (2+), Ba on Sn (2+), Ba on Sn (+), Ba on P (5+), Ba on P (4+), Sn on Ba (4+), Sn on Ba (+), Sn on Ba (3+), Sn on P (5+), Sn on P (4+), P on Ba (3+), P on Ba (2+), P on Sn (3+), P on Sn (2+) and the Sn₂ vacancy (3−) are left out, since each doesn't hold that charge here, and takes electrons from the valence band or from distant atoms. The P vacancy (2−), interstitial Sn (3−), interstitial P (2−), Sn on P (3−), Sn on P (2−) and P on Sn (4−) are left out, since each doesn't hold that charge here, and gives electrons to the conduction band or to distant atoms. Whether a defect holds a charge was tested only in PBEsol or r²SCAN, so a state that is left out might be held with the Fermi level between r²SCAN's band edge and HSE06's. The p-type limit lies beyond r²SCAN's own band edge, so such a state could pin the Fermi level sooner. A hole or an electron in a wide orbital that is made of a band's own states is taken to move with that band's edge from r²SCAN to HSE06. The formation energies above include that change, which is 0.17 eV for interstitial Ba (+, spin 1/2), 0.41 eV for Sn on Ba (2+), 0.41 eV for Sn on P (3+), 0.21 eV for Sn on P (2+, spin 1/2), 0.17 eV for the Ba vacancy (3−, spin 1/2), 0.33 eV for the P vacancy (3−), 0.33 eV for interstitial P (3−), 0.33 eV for Ba on P (−), 0.33 eV for Ba on P (3−), 0.33 eV for Sn on Ba (4−), 0.17 eV for Sn on Ba (3−, spin 1/2) and 0.50 eV for Sn on Ba (5−, spin 1/2).", "The remaining notes are on the crystal's structure and ground state.", "At its size, the gap in r²SCAN+rVV10 is typically 20 to 40% too narrow, by our tests, and can be under half the real one."]}, "run_times": {"this_property": ["Our DFT code, r²SCAN single point (28 atoms, 12 k-points): 24 s on 4 vCPUs (AMD EPYC).", "Our DFT code, r²SCAN single point (28 atoms, 48 k-points): 22 s on 16 vCPUs (AMD EPYC).", "Our DFT code, r²SCAN single point with band energies, 3 runs (28 atoms, 12 k-points): from 11 s (bands at 10 k-points) to 31 s (bands at 49 k-points) on 16 vCPUs (AMD EPYC), summing to 57 s.", "Our DFT code, HSE06 single point with band energies (28 atoms, 10 k-points, bands at 6 k-points): 6.3 min on 32 vCPUs (AMD EPYC).", "Our DFT code, r²SCAN single point with band energies (28 atoms, 24 k-points, bands at 4 k-points): 14 s on 16 vCPUs (AMD EPYC).", "Our DFT code, r²SCAN DFPT Γ-point phonons, permittivity and Born charges with their ground state (28 atoms, 32 k-points, further k-points of its own for the field's response): 6.4 min on 16 vCPUs (AMD EPYC).", "pydefect, finite-size charge corrections, 310 runs: 2 to 4 s each on 4 vCPUs, summing to 12 min.", "Its runs, timed or not, include those on the perfect crystal, and any on an element, but not those behind its hull of competing phases."]}}